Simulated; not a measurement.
{"formula": "Ni12IrPt3", "space_group": "P4/mmm", "property": "Mössbauer parameters", "of": {"nucleus": "193Ir"}, "method": {"name": "r²SCAN", "program": "dft", "known_error": "These runs use the DFT code's usual PAW data, as the ground state did."}, "notes": ["The hyperfine field rests on the calculated magnetic order, leaves out its orbital and dipolar parts, which can be as large, and isn't given as a value. It has hardly been tested at this nucleus, and may be several times off.", "Spin–orbit coupling is left out, which can move the gradients at and beside Ir and Pt. In our tests it moved some heavy elements' by next to nothing, and Bi's in Bi₂Se₃ by over half.", "The gradients are those of the magnetic state, whose order, uneven filling of the orbitals or slight distortion can give a site a gradient or an asymmetry that the structure's symmetry forbids.", "The remaining notes are on the crystal's structure and ground state.", "The magnetic orders were compared without spin–orbit coupling, which is strong on Ir, and can change which is lowest.", "r²SCAN can give a metal moments that are too large, or that the real one lacks, and can choose the wrong order."], "structure": {"cell": {"a": 3.617, "c": 14.479}, "sites": [["Ni", "1a", 0, 0, 0], ["Ni", "1b", 0, 0, 0.5], ["Ni", "2g", 0, 0, 0.2481], ["Ni", "4i", 0, 0.5, 0.1227], ["Ni", "4i", 0, 0.5, 0.3745], ["Ir", "1c", 0.5, 0.5, 0], ["Pt", "1d", 0.5, 0.5, 0.5], ["Pt", "2h", 0.5, 0.5, 0.25]], "relaxed_in": "r²SCAN", "starting_structure": "a calculated one from the Alexandria database"}, "values": {"sites": {"Ir": {"isomer_shift_mm_per_s": 0.69, "quadrupole_splitting_mm_per_s": -0.16, "Vzz_1e21_V_per_m2": -1.06, "asymmetry": 0, "Vzz_axis": "along c", "contact_hyperfine_field_T": null}}}, "ground_state": {"method": "r²SCAN", "program": "dft", "energy_above_hull_meV_per_atom": 10, "magnetic_order": "ferromagnetic"}, "notes_on_the_results": {"notes": ["The parameters are for atoms at rest. Velocities are for the γ ray of 73 keV. The splitting has the sign of eQVzz, for the ground level's tabulated quadrupole moment Q of +751 mb (Stone, IAEA, INDC(NDS)-0833, 2021).", "At Ir, a coarser mesh of k-points changes the quadrupole splitting by 0.04 mm/s.", "At Ir the calculation gives a contact hyperfine field of −63.7 T, counted as positive along the crystal's net spin moment.", "By Löwdin's projections in the DFT code, Ir's d orbitals hold 8.13 electrons, and dxy + dx²−y² − (dxz + dyz)/2 − dz² is −0.01, with z along the axis of Vzz. These counts move charge from anions to cations, so they compare only between sites with like neighbours, and to about 0.03 electron. A positive imbalance makes Vzz more positive, but uneven p orbitals, which aren't counted, often outweigh it.", "The isomer shift is against Ir metal, from the density at the nucleus by a straight line that is fitted to the measured shifts of 7 sites. So few sites make the known error itself unsure, and five of them are complex ions, which we calculated in salts of our own choice."]}, "run_times": {"this_property": ["r²SCAN single point with electric field gradients (16 atoms, 972 k-points, spin-polarised): 2.2 min on 16 vCPUs (Intel Xeon).", "r²SCAN single point with electric field gradients on a coarser k-mesh as a check (16 atoms, 484 k-points, spin-polarised): 2.1 min on 4 vCPUs (Intel Xeon).", "r²SCAN single point (16 atoms, 1,176 k-points, spin-polarised): 1.9 min on 16 vCPUs (Intel Xeon).", "Together these used 74 vCPU-minutes."]}}